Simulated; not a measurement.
{"formula": "Na2Ca2WO6", "space_group": "C2/m", "property": "spin–orbit splittings at the band edges", "method": {"name": "r²SCAN with spin–orbit coupling", "program": "dft", "known_error": "In our tests on 11 semiconductors with no atom heavier than tellurium, r²SCAN's split-off energies were typically 5% under the measured ones (in Carrier and Wei, arXiv:cond-mat/0403409), while its gaps are usually too narrow, and its spin splittings have had only one test against measurement (Sakano et al., arXiv:1205.3005)."}, "notes": ["The bands, and so the gap, were made self-consistent with spin–orbit coupling, with no atom moved.", "The crystal has an inversion, which with time reversal keeps every level twofold, so no band's spins are split.", "Coordinates of k are in the reciprocal axes of the conventional cell.", "The remaining notes are on the crystal's structure and ground state.", "In a wide-gap oxide of Ti, V, Nb, Ta, Mo or W, the gap in r²SCAN is typically 0 to 15% below the measured edge of absorption, by our tests."], "structure": {"cell": {"a": 5.794, "b": 9.674, "c": 5.767, "beta": 108}, "sites": [["Na", "4g", 0, 0.1609, 0], ["Ca", "4h", 0, 0.3376, 0.5], ["W", "2c", 0, 0, 0.5], ["O", "4i", 0.2122, 0, 0.3002], ["O", "8j", 0.1986, 0.1454, 0.6968]], "relaxed_in": "r²SCAN", "starting_structure": "a calculated one from the Alexandria database"}, "values": {"r²SCAN_gap_without_the_coupling_eV": 3.91, "r²SCAN_gap_with_the_coupling_eV": 3.84, "valence_top_at": "near k = (0.03, 1, −0.22)", "conduction_bottom_at": "Γ", "valence_spin_splitting_meV": 0, "valence_spin_splitting_coefficient_α_eV_Å": 0, "conduction_spin_splitting_meV": 0, "conduction_spin_splitting_coefficient_α_eV_Å": 0}, "ground_state": {"method": "r²SCAN", "program": "dft", "energy_above_hull_meV_per_atom": 60, "magnetic_order": "none"}, "notes_on_the_results": {"notes": ["Without the coupling, the conduction edge at Γ has three levels within 438 meV. With it, the second pair of levels there lies 363 meV higher than the first, and the third 735 meV higher. The closest fit to one threefold level has a split-off energy of 461 meV, with the reverse of the coupling's sign in p orbitals. That doesn't count as a value, since levels so far apart may be unrelated, and fit by chance.", "Without the coupling, the valence edge isn't a threefold level that lies clear of the other bands, so it gets no split-off energy."]}, "run_times": {"this_property": ["r²SCAN+SOC single point with band energies (11 atoms, 63 k-points, with a search for the band edges over many further k-points): 20 s on 16 vCPUs (Intel Xeon)."]}}